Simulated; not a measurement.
{"property": "adsorption energy", "adsorbate": "iPrOH", "adsorbate_name": "isopropanol", "adsorbate_formula": "C3H8O", "surface": "bare monoclinic WO₃(001)", "series": ["Adsorption of water and the alcohols, ROH, on bare monoclinic WO₃(001), changing the group R", "Adsorption of iPrOH on bare oxides, changing the oxide"], "definition": "The energy of the slab with one adsorbate, less those of the relaxed clean slab and the free adsorbate, so that a negative one means binding. It has no zero-point, thermal or spin–orbit term.", "method": "Plane-wave PAW DFT, with a dipole correction and Gaussian smearing of 0.01 eV, extrapolated to none. r²SCAN+rVV10 relaxed the slabs at a cutoff of 570 eV with a shifted 2×2 mesh. rev-vdW-DF2, RPBE-D3, HSE06-D3 and ωB97M-V are self-consistent single points on those structures, at 510 eV (570 for ωB97M-V). D3 is the dftd3 library's, with zero damping for RPBE and Becke–Johnson damping for HSE06. The free adsorbate is in a box, at Γ, relaxed from a conformer that the learned potential OrbMol chose. The DFT code's cutoffs are the middle of a smooth edge, and its single points have its search for lower electronic states. The slab's runs have no spin, and that with the adsorbate was tested for a magnetic state.", "slab": "The slab was cut from the bulk crystal, with 4 layers of octahedra, of which the lowest 2 are held. Half of the outer W keep their upright O. Its back is bare and relaxed. Its cell has 96 O and 32 W, and one adsorbate on one side, which is 0.92 per nm².", "search": "The learned potential PET-MAD with D3 and another learned potential proposed poses from 240 starts and 48 further moves. DFT took a few steps in 10 trials, and went on to relax 4. The search was for the whole molecule, and didn't look for its reactions, whose products may lie much lower. Starts were put in contact, so a barrier may lie between the gas and a structure here.", "known_errors": "Against 25 measured energies of small molecules on bare MgO, TiO₂ and ZnO, r²SCAN+rVV10 passed our check. It missed them by 0.12 eV on average (20% of their mean), always binding too strongly, and changes between like cases by 0.08 eV (23%). The other methods' errors in the energies were 9% in rev-vdW-DF2, 17% in RPBE-D3, 24% in HSE06-D3 and 19% in ωB97M-V. In 76 adsorptions of molecules on silicon and, less often, its oxide and nitride, mostly weak ones, the mean differences from our values corrected to CCSD(T) were 8% (0.05 eV) for r²SCAN+rVV10, 10% for rev-vdW-DF2, 12% for ωB97M-V, 15% for RPBE-D3 and 17% for HSE06-D3. In 70 random cases, two searches that were at least as thorough as this one differed by over 0.05 eV in five (by up to 1.2 eV, or about 50%), and in a sixth only one of them found a minimum with the molecule whole. So a lower structure is missed in a few per cent or more. In 25 cases, 1.3 to 2 times the area moved the energy by 0.02 eV on average (1%), and 0.19 at most. In 27 cases on nine crystalline faces, a slab half as thick again moved it by 0.01 eV on average (1%) and 0.08 at most, but on rutile TiO₂(110) the thickness moved it by up to 0.3 eV (12%).", "notes": ["The crystal's relaxed lattice is up to 2.5% from the measured one (Acta Cryst. B 25, 1420), and the slab's W planes lie 3 to 4% further apart than in that relaxed crystal."], "doubts": ["Some of these results are doubtful; see the notes after them."], "adsorption_energy_eV": {"r²SCAN+rVV10": -1.52, "rev-vdW-DF2": -1.29, "RPBE-D3": -1.03, "HSE06-D3": -1.29, "ωB97M-V": -1.51}, "agreement": "The 5 functionals agree on the sign. They span 0.49 eV, or 32% of r²SCAN+rVV10's value.", "log10_of_the_desorption_rate_per_s": {"about": "Only an estimate, which takes the binding energy for the barrier. Its prefactor of 1e16 per second is assumed, and could be off by two or three powers of ten. Each 0.1 eV of error in the energy is about another, and r²SCAN+rVV10 mostly binds too strongly, so the true rate is probably higher, and may lie outside the range. A reaction may come first.", "150 °C": {"r²SCAN+rVV10": -2, "range_over_the_functionals": [-2, 4]}, "300 °C": {"r²SCAN+rVV10": 3, "range_over_the_functionals": [3, 7]}}, "in_r²SCAN+rVV10": {"geometry": {"about": "A bond here is a distance within 0.4 Å of the sum of two covalent radii, or 0.3 Å with H.", "binding": "Its O is bonded to 1 W of the surface. It donates 1 hydrogen bond.", "bonds_to_the_surface": {"adsorbate O (which had bonds to 1 C and 1 H) to surface W (which had bonds to 5 O)": {"ang": [2.24], "bond_index_ICOBI": [0.28]}}, "hydrogen_bonds_ang": [{"adsorbate O–H···O": 1.91}], "height_of_its_lowest_O_over_the_outermost_O_ang": -0.13, "its_most_changed_bonds_free_and_adsorbed_ang": {"C–O": [[1.432, 1.47]], "O–H": [[0.961, 0.975]]}, "angles_free_and_adsorbed_deg": {"at its bonded O": [[108.0], [111.0]]}, "largest_move_in_the_slab_but_for_H_ang": {"O": 0.46}, "shortest_distance_to_its_periodic_images_ang": 6.6}, "parts_of_the_energy_eV": {"straining_the_slab": 0.3, "straining_the_adsorbate": 0.09, "joining_the_two_in_those_shapes": -1.91}, "rVV10's_term_within_the_whole_eV": -0.38, "bader_charges_e": {"net_on_the_adsorbate's_atoms": 0.09, "at_its_closest_bonds_before_and_after": {"adsorbate O (which had bonds to 1 C and 1 H)": [-1.11, -1.18], "surface W (which had bonds to 5 O)": [3.13, 3.18]}}, "dipole_of_the_free_adsorbate_debye": 1.6, "shift_of_the_vacuum_level_on_adsorption_eV": -0.83, "structure": {"about": "In Å, from the slab's nearest atom, with z along the outward normal.", "cell_ang": [[10.416, 0.0, 0.0], [-0.042, 10.416, 0.0], [0.0, 0.0, 37.0]], "adsorbate": ["C -3.92 -2.17 1.39", "C -2.55 -2.72 1.07", "C -1.56 -2.59 2.20", "O -2.00 -2.01 -0.10", "H -3.85 -1.12 1.69", "H -4.59 -2.24 0.54", "H -4.35 -2.74 2.21", "H -2.62 -3.76 0.74", "H -0.59 -2.99 1.91", "H -1.44 -1.54 2.48", "H -1.91 -3.14 3.07", "H -1.37 -1.32 0.17"], "nearest_atoms_of_the_slab": ["O 0.00 0.00 0.00", "W -2.49 -2.11 -2.29", "O -1.30 -0.70 -2.28", "O -0.25 -4.71 0.01", "O -3.55 -3.62 -1.68", "O -3.93 -1.02 -1.80", "O -1.01 -3.35 -2.25", "O -5.41 0.41 0.06", "O -5.05 -5.10 0.06", "W 0.20 0.39 -1.65", "O -6.23 -3.33 -1.71", "W -4.98 -4.81 -1.61", "W -5.10 0.48 -1.60", "O 1.33 -1.06 -2.13", "O -6.52 -0.77 -2.17", "O -1.06 1.86 -1.72", "W 0.12 -4.71 -1.64"]}}, "orbital_levels_from_the_vacuum_eV": {"about": "A thin slab's edges differ from a thick crystal's, and may be those of either face. An empty level within 1.2 eV of the vacuum is left out.", "r²SCAN+rVV10": {"clean_slab_over_the_whole_zone": {"highest_filled": -8.24, "lowest_empty": -6.9}, "free_adsorbate": {"highest_filled": -6.49}, "clean_slab_on_the_mesh": {"highest_filled": -8.37, "lowest_empty": -6.31}, "with_the_adsorbate_on_the_mesh": {"highest_filled": -7.55, "lowest_empty": -5.48, "shares_of_those_on_the_adsorbate": [0.0, 0.0]}}, "HSE06": {"clean_slab_over_the_whole_zone": {"highest_filled": -8.99, "lowest_empty": -6.78}, "free_adsorbate": {"highest_filled": -7.42}, "clean_slab_on_the_mesh": {"highest_filled": -9.12, "lowest_empty": -6.17}, "with_the_adsorbate_on_the_mesh": {"highest_filled": -8.3, "lowest_empty": -5.34, "shares_of_those_on_the_adsorbate": [0.0, 0.0]}}}, "notes_on_the_results": {"doubts": ["An atom of the slab more than 5 Å from the adsorbate moved by 0.4 Å, so the value may depend on the size of the cell."]}, "runs_below": "They are those on the slab with its adsorbate, and any that ran out of memory. The references' had like inputs, and are left out with their warnings. The first steps were stopped after six on purpose, which the DFT code can call a failure.", "run_times": ["relaxations with a learned potential, and not DFT (140 atoms): 30 s on one shared H100.", "search for poses with the learned potential PET-MAD-S 1.6.0 and D3 (140 atoms): 1,895 s on 16 vCPUs (AMD EPYC).", "r²SCAN+rVV10 first steps from several poses in the DFT code, 3 runs (140 atoms): 1,347 to 2,880 s each on 8 vCPUs (Intel Xeon).", "r²SCAN+rVV10 relaxation, 4 runs (140 atoms): 622 to 1,192 s each on 8 vCPUs (AMD EPYC, Intel Xeon).", "r²SCAN+rVV10 single point, 2 runs (140 atoms): 762 to 986 s each on 16 vCPUs (Intel Xeon).", "rev-vdW-DF2 and RPBE single points (140 atoms): 159 s on 8 vCPUs (Intel Xeon).", "HSE06 single point (140 atoms): 1,902 s on 16 vCPUs (Intel Xeon).", "run in the DFT code that needed more memory: 5,435 s on 16 vCPUs (Intel Xeon).", "ωB97M-V single point (140 atoms): 3,203 s on 32 vCPUs (Intel Xeon)."]}